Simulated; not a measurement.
{"step": "CH2CH2I* → C2H4* + I*", "face": "Pt(111)", "about": "Part of a network of reactions for the thermal atomic layer deposition of Pt on itself. The slab was cut from the crystal at rev-vdW-DF2's lattice (a = 3.954 Å), and is 6.8 Å thick, with its lowest 50% of atoms held. In rev-vdW-DF2's tests of this slab with Cl, CO and an adatom, a finer k-mesh than the energies' moved an energy of adsorption by up to 0.02 eV (1.5%), a wider cell (where the site was the same) by 0.03 eV (1.7%), and more held layers by 0.04 eV (2.7%), where the percentages are of those energies' mean size.", "method": "Plane-wave PAW DFT in our DFT code. rev-vdW-DF2 made the structures and vibrations, from starts that learned potentials proposed, and r²SCAN+rVV10, optB88-vdW and RPBE are single points on those structures. optB88-vdW is close kin to rev-vdW-DF2, so their agreement shows little, and RPBE has no dispersion, so it binds large fragments too weakly. A star marks what is adsorbed. Each fragment is alone in its cell on a clean face, where a film that grows is crowded and rough. Energies are electronic, with no zero-point energy unless they say so. The slab is Pt76, with its lowest 38 atoms held, in a cell of 1.29 nm² by 25 Å, with a dipole correction. Its k-mesh is 2×2 shifted for structures and 3×3 shifted for energies, which are extrapolated from a Gaussian smearing of 0.2 eV. Each energy had a search for lower electronic states. rev-vdW-DF2's also tested for a magnet, and the other methods have spin only where it found one. Wavenumbers are with the slab held still, so by the reduced mass the stretch of a bond to one of its atoms is too low, by up to about half where that atom is much the lighter. Reactants and products are each at their lowest found, and apart, from runs that aren't among those timed here. Atoms count as bonded within 1.22 times the sum of their covalent radii plus 0.1 Å, and hollows of different stacking aren't told apart.", "search": "The learned potential PET-MAD began 18 scans and 40 guesses with the bonds half made, and refined the lowest, which it also tried at 24 other places. Another learned potential climbed from 32 copies of the lowest tops. DFT tried 1 of the lowest paths, and a lower one may exist. Moves between sites and conformers are taken to be faster than the step. One calculator jumped between all these structures, which is the likely cause of any warning on its trajectory's energy.", "known_errors": ["Against 15 barriers of small molecules on Ru, Rh, Ir and NiAl, derived from measurements (three are those of functionals that match molecular beams, one of them RPBE), the mean absolute error was 0.41 eV (46% of the mean size) in rev-vdW-DF2, 0.50 (55%) in r²SCAN+rVV10, 0.35 (39%) in optB88-vdW and 0.16 (18%) in RPBE. On average rev-vdW-DF2 put the 7 from the gas 0.56 eV (77%) too low, the 5 splittings on the surface 0.29 eV (31%) too low and the 3 recombinations 0.28 eV (22%) too high. In rev-vdW-DF2, 29 differences between them of over 0.2 eV (0.87 on average) were 58% off, and 86% had the right sign. So rev-vdW-DF2 missed our pass mark (0.2 eV and 25%, with differences under 50% off and 85% right in sign). RPBE met it. Trends between faces are barely tested. No measured case had a halogen, a precursor or a large ligand, or was on Mo or a silicide.", "A random 162 steps were searched again on PET-MAD alone, about three times as hard and from another seed. In rev-vdW-DF2 its top was over 0.1 eV lower (about 14% of a typical barrier) in 24, and that much higher in 11. Only 10 of the lower ones were converged saddles that lead to the products, and those were at most 0.5 eV lower.", "As a test of the program alone, VASP made r²SCAN+rVV10 single points on the same structures for 1099 steps of smaller fragments without spin. Its barriers differed from our DFT code's by a mean 0.004 eV (0.6% of their mean size), and by at most 0.03."], "outcome": "The top is a saddle that was converged on DFT's forces, with a negative curvature along its mode. DFT relaxations from its two sides gave the structures before and after it. Those could stop at 0.05 eV/Å, so either may be a shelf and no true minimum.", "top_above_the_reactants_eV": {"rev-vdW-DF2": 0.06, "r²SCAN+rVV10": 0.06, "optB88-vdW": 0.05, "RPBE": 0.06, "range": "0.01 eV, of values near zero (0.01 eV without RPBE)"}, "reaction_energy_eV": {"rev-vdW-DF2": -1.43, "r²SCAN+rVV10": -1.6, "optB88-vdW": -1.41, "RPBE": -1.35, "range": "0.25 eV, 17% of their mean size (0.19 eV without RPBE)", "signs": "agree"}, "rates": {"about": "By transition-state theory, at kT/h over the highest in free energy of the top and the two sides, with no tunnelling, diffusion or count of equivalent paths. Where two fragments meet, a constant is per site, and is to be multiplied by both coverages. The adsorbate's atoms vibrate harmonically on a rigid slab, with imaginary modes and those under 50 cm⁻¹ raised to that, which understates the entropy of what is loosely bound.", "°C": [200, 300, 400], "forward": {"rev-vdW-DF2_zero_point_change_to_the_top_eV": -0.04, "rev-vdW-DF2_prefactor_over_the_top_at_300_°C_per_s": "9.2e+12", "log10_rate_constant_per_s": {"rev-vdW-DF2": [12.7, 12.8, 12.9], "r²SCAN+rVV10": [12.7, 12.8, 12.9], "optB88-vdW": [12.7, 12.8, 12.9], "RPBE": [12.6, 12.7, 12.8], "range": [0.1, 0.1, 0.1], "range_without_RPBE": [0.0, 0.0, 0.0]}}, "backward": {"rev-vdW-DF2_zero_point_change_to_the_top_eV": -0.04, "rev-vdW-DF2_prefactor_over_the_top_at_300_°C_per_s": "1.4e+13", "log10_rate_constant_per_s": {"rev-vdW-DF2": [-2.3, 0.5, 2.4], "r²SCAN+rVV10": [-4.1, -1.0, 1.1], "optB88-vdW": [-2.0, 0.7, 2.6], "RPBE": [-1.5, 1.1, 2.9], "range": [2.6, 2.1, 1.8], "range_without_RPBE": [2.1, 1.7, 1.5]}}}, "in_rev-vdW-DF2": {"apart": {"CH2CH2I*": "C to 1 Pt; I to 3 Pt", "C2H4*": "C to 1 Pt (×2)", "I*": "I to 3 Pt"}, "along_the_path": {"before": {"eV_against_the_top_on_the_structures_mesh": -0.06, "parting_C4–I7_Å": 2.29, "bonded": "C to 1 Pt; I to 3 Pt"}, "top": {"eV_against_the_top_on_the_structures_mesh": 0.0, "parting_C4–I7_Å": 2.59, "bonded": "C to 1 Pt; I to 3 Pt"}, "after": {"eV_against_the_top_on_the_structures_mesh": -0.83, "parting_C4–I7_Å": 3.37, "bonded": "C to 1 Pt (×2); I to 3 Pt"}}, "at_the_top": {"bonds_to_the_slab_Å": {"C1–Pt(s)": [2.16], "I7–Pt(s)": [2.68, 2.68, 2.76]}, "own_bonds_Å": {"C1–H2": 1.11, "C1–H3": 1.1, "C1–C4": 1.44, "C4–H5": 1.09, "C4–H6": 1.09, "C4–I7": 2.59}, "bader_charge_e": 0.32, "bader_charges_e": {"C1": -0.07, "H2": 0.06, "H3": 0.04, "C4": -0.08, "H5": 0.05, "H6": 0.06, "I7": 0.26}, "work_function_eV": {"clean": 5.95, "with_it": 4.99}, "d_band_centre_of_the_bonded_atoms_when_clean_eV": -2.18, "largest_move_of_a_slab_atom_Å": 0.19, "wavenumbers_cm-1": "143i 69 70 80 118 121 242 425 562 716 887 934 979 1111 1200 1375 1430 2885 3019 3026 3114", "structure_Å": "C1 0.00 0.00 2.32; H2 1.08 -0.24 2.34; H3 -0.63 -0.88 2.51; C4 -0.30 1.13 3.15; H5 -0.99 0.99 3.98; H6 0.47 1.89 3.30; I7 -1.97 2.80 2.10; Pt(s) -0.07 0.24 0.17; Pt(s) -2.73 1.29 0.02; Pt(s) -3.05 4.26 0.01; Pt(s) -0.32 3.11 0.01"}}, "run_times": ["a search for a fragment's poses with the learned potential PET-MAD (83 atoms): 487 s on 16 vCPUs (Intel Xeon).", "a search for a step's saddles with the learned potential PET-MAD (83 atoms): 1,178 s on 16 vCPUs (Intel Xeon).", "rev-vdW-DF2 search for a saddle and its ends in our DFT code, with the learned potential PET-MAD choosing the steps (83 atoms): 853 s on 16 vCPUs (AMD EPYC).", "rev-vdW-DF2 relaxation of a slab in our DFT code (76 atoms): 85 s on 16 vCPUs (Intel Xeon).", "rev-vdW-DF2 single point on a slab in our DFT code, with a search for lower electronic states, 3 runs (76 to 83 atoms): 26 to 867 s each on 16 vCPUs (AMD EPYC, Intel Xeon).", "r²SCAN+rVV10 single point on a slab in our DFT code, with a search for lower electronic states, 2 runs (76 to 83 atoms): 201 to 457 s each on 16 vCPUs (AMD EPYC, Intel Xeon).", "optB88-vdW single point on a slab in our DFT code, with a search for lower electronic states, 2 runs (76 to 83 atoms): 68 to 106 s each on 16 vCPUs (AMD EPYC).", "RPBE single point on a slab in our DFT code, with a search for lower electronic states, 2 runs (76 to 83 atoms): 88 to 140 s each on 16 vCPUs (Intel Xeon).", "searches for saddles and their ends with a learned potential, and not DFT (83 atoms): 15 s on one shared H100.", "rev-vdW-DF2 force constants of an adsorbate by finite differences in our DFT code, 2 runs (83 atoms): 597 to 1,505 s each on 16 vCPUs (AMD EPYC, Intel Xeon)."]}